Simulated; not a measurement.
{"what": "the N 1s, Si 2p, Hf 4f and O 1s XPS lines at a defect", "defect": "a vacancy of O", "passivant": "N", "place": "0.2 Å into the monoclinic HfO₂ from interface 1, monoclinic HfO₂(001) under amorphous SiO₂", "stack": "monoclinic HfO₂(001) on amorphous SiO₂", "model": "The clean cell has 267 atoms and is 11.5 × 11.6 Å in the plane. It repeats 13 Å of monoclinic HfO₂ and 14 Å of amorphous SiO₂, with no vacuum. The periodic stack has 13 Å of monoclinic HfO₂(001), at its own lattice, and 14 Å of amorphous SiO₂, with two abrupt interfaces and no hydrogen. The glass was melted and quenched between the crystal's faces, with springs to keep the crystal whole, on the learned potential NEP89, and then annealed on the learned potential PET-MAD, while a restraint kept the layers from polarising along the normal. This one was chosen from 8 that r²SCAN relaxed, by their energies, gaps, built-in fields and odd coordinations. r²SCAN aged it by keeping whichever of 377 local disturbances lowered it, and relaxed its atoms and its period. It is one model of many possible local structures.", "method": "XPS binding energies by ΔSCF in VASP 6.6.1, with plane waves to 420 eV and PAW potentials, in the screened hybrid HSE06, the meta-GGA r²SCAN and the GGA PBEsol, each self-consistent. A binding energy is the total energy with one core electron taken from one atom, less the ground state's, with the atoms held. The valence electrons relax about the hole. The hole is spherical and has no spin, and the other core electrons are frozen, so there are no multiplets, spin–orbit splittings, satellites or widths. The structures were relaxed beforehand in our DFT code's HSE06. The runs have the one k-point (¼, ¼, ¼). The electron leaves the cell, and the hole's periodic images are removed by this study's own solution of Komsa and Pasquarello's model, with the layers' calculated optical permittivities. That leaves a lone hole at its nearest interface, with the thick layer on each side going on for ever, and with any layer of under 8.5 Å between them as it is. No layer has free carriers. The defect has the lowest form that a search found near its site, from starts that were built by rule or proposed by learned potentials. It's named as it was built, and its bonds show what it became. Only a few of the added and near atoms have a hole. Most near ones were picked for a bond to an added atom or for the largest change of their potential in our DFT code, so they aren't typical. Each charge has the spin that a search for lower electronic states found in our DFT code, and keeps it with the hole. Of the charges that stayed at the defect, those given are up to three that HSE06 has lowest as the Fermi level crosses the gap of monoclinic HfO₂, with the one at its top, and the neutral one of a bare O vacancy. None under −4 was tried, and those over +4 only for some impurities and added protons. The defect's own images are removed by that model too, with static permittivities, and its cell is lined up with the clean stack at the far atoms. The PAW files are Hf_sv_GW, N, O and Si_GW. VASP's warning from BRMIX comes once, as a charged cell's run starts from neutral atoms' densities, and is harmless there. Where mixing didn't settle, a run went on by direct minimisation, and any error from FEXCP is that first try's.", "known_errors": "Against measurements, this study's HSE06 values (r²SCAN's at metals) were off on average by 0.32 eV (28.4%) in 55 shifts of atoms at interfaces or defects (with the right sign in 50 of the 51 of 0.3 eV or more), 0.33 eV (12.1%) in 16 shifts between layers (with the right sign in 16 of the 16 of 0.3 eV or more) and 0.42 eV (42% of a typical shift of 1 eV) in 38 lines counted from another element's or from a metal's Fermi level. Our marks are 25% with nine right signs in ten for each of the first two groups, and 0.5 eV for the third. By those, the first misses. Without GeO₂'s values, whose miss led us to change Ge's PAW file, the first group was 0.29 eV (26.6%) off, and the first misses. 49 more measured values have no calculated one. A measured peak's assignment to a bonding is itself often inferred, and some were measured on another shell, as Ga's and Ge's 3d. Of the shifts in the first two groups, Si's 36 were 0.20 eV (10.8%) off; O's 12 were 0.50 eV (32.1%) off. As a test of the frozen core, HSE06's shifts between gas molecules were set against all-electron ΔSCF in PySCF: N 1s was, on average over 5 shifts, 0.07 eV (2%) off; Si 2p was, on average over 5 shifts, 0.26 eV (12%) too large; Hf 4f was, on average over 3 shifts, 0.29 eV (21%) too large; O 1s was, on average over 15 shifts, 0.02 eV (1%) off. In r²SCAN, a cell of twice the area moved six shifts in three clean stacks by up to 0.04 eV (4% of a shift of 1 eV), and a 4 × 4 mesh of k-points by up to 0.01. A shift between two layers includes this model's interface dipole. Its error can only be judged from the band offsets, which have the functional's own error too. In our DFT code's HSE06 its barrier for holes from monoclinic HfO₂ into amorphous SiO₂, as a mean over its interfaces, is 0.44 eV (43%) under the median of 2 laboratories' measurements. Over this study's defects the size checks average 0.02, 0.03 and 0.07 eV at charges 0, ±1 and ±2 (about 9, 3 and 6% of the initial-state changes), though far-reaching forms have none. At ±3 and ±4, where few have one, the correction for the defect's images averages 0.4 eV (25%). No higher charge has one, so those are the least sure. ", "notes": ["With the defect in charge +3, the vacancy has moved or spread from the site that is named; its electronic state is a lower one than that in which the atoms were relaxed; O233 lies 2.0 Å from its own site in the clean stack; N268 lies 1.6 Å from the site of O227, on which it was put; 11 bonds beyond the defect's own atoms have formed or broken, so the changes include a rearrangement of the stack.", "With the defect in charge +2, O233 lies 2.5 Å from its own site in the clean stack; O233 has moved onto the site of O227; 11 bonds beyond the defect's own atoms have formed or broken, so the changes include a rearrangement of the stack.", "An unpaired electron splits the lines of the atoms that it lies on, and the values are of the mean.", "No value is given where it wasn't run, as r²SCAN's hole had drawn electrons into an empty level. That is so in HSE06 for N268 in charge +3, O233 in charge +3, N268 in charge +2 and O233 in charge +2.", "No value is given where the hole pulls an empty level under the filled ones, and draws electrons into it, which sudden photoemission need not do. That is so in r²SCAN for N268 in charge +3, and in r²SCAN and PBEsol for O233 in charge +3, N268 in charge +2, Si152 in charge +2 and O233 in charge +2.", "No value is given where a run didn't converge or gave no result. That is so in PBEsol for N268 in charge +3.", "A hole and its periodic images can pull an empty level under the filled ones, and the lowest state then has electrons in that level, which sudden photoemission need not put there. Where that happened or was likely, or the run didn't settle, the value is instead that of the state which direct minimisation reaches from the ground state's orbitals, with no empty bands, of which VASP warns. That is so in r²SCAN and PBEsol for Si152 in charge +3."], "conventions": "A shift is positive where the binding energy is higher, and counts from a layer's mean line in the clean stack: Si 2p from that of the amorphous SiO₂ and Hf 4f and O 1s from that of the monoclinic HfO₂. A mean line is that of the layer's regular inner atoms, with their mean initial state and the mean screening of up to three of them. A shift's initial-state part is that of the core's Kohn–Sham level in the ground state, and its final-state part is the rest, which comes from how the hole is screened. Each binding energy is calculated as a difference from the same line in a gas, and put on an absolute scale by the measured N 1s at 405.56 eV in NH₃ (as given in Huang, J. Chem. Theory Comput., 20, 7990, 2024), Si 2p at 107.3 eV in SiH₄ (as given in Ozaki, arXiv:1607.05544, 2016) and O 1s at 539.9 eV in H₂O (as given in Huang, J. Chem. Theory Comput., 20, 7990, 2024). A shift uses no measured value. The valence edge of monoclinic HfO₂ is its bulk's, at the layer's middle in the clean stack, in each functional's own bands, and a crystal's includes spin–orbit coupling. Its distance from this cell's last filled level is our DFT code's, with r²SCAN's for PBEsol. A measurement from the Fermi level is higher by that level's height over the edge. An IAO charge is an atom's charge in our DFT code's intrinsic atomic orbitals, in HSE06, without the hole. Atoms keep their numbers in the clean stack. A depth counts from the plane that divides two layers, which an interface's own atoms can lie on either side of. Interface 1 is monoclinic HfO₂(001) under amorphous SiO₂. Interface 2 is monoclinic HfO₂(001) over amorphous SiO₂. Added atoms follow the last. A change is an atom's binding energy with the defect, less its own in the clean stack. Places in Å count from the defect's centre, with z across the layers.", "mean_lines_of_the_clean_stack": [{"line": "Hf 4f", "layer": "monoclinic HfO₂", "inner_atoms": 30, "of_which_a_hole_counts_in_the_mean": 3, "shift_eV": "the zero", "Hf 4f binding energy from the valence edge of monoclinic HfO₂, less that of gaseous HfF₄ from the vacuum, eV": {"HSE06": -11.63, "r²SCAN": -10.85, "PBEsol": -10.58}, "standard_deviation_of_their_initial_state_shifts_in_PBEsol_eV": 0.09, "slope_of_the_layer's_initial_state_shifts_along_z_in_PBEsol_eV_per_nm": 0.04, "part of the line that is screening by the other layers, in the continuum model, eV": 0.05}, {"line": "O 1s", "layer": "monoclinic HfO₂", "inner_atoms": 50, "of_which_a_hole_counts_in_the_mean": 3, "shift_eV": "the zero", "O 1s binding energy from the valence edge of monoclinic HfO₂, eV": {"HSE06": 527.41, "r²SCAN": 528.12, "PBEsol": 528.53}, "standard_deviation_of_their_initial_state_shifts_in_PBEsol_eV": 0.21, "slope_of_the_layer's_initial_state_shifts_along_z_in_PBEsol_eV_per_nm": 0.04, "part of the line that is screening by the other layers, in the continuum model, eV": 0.05}, {"line": "Si 2p", "layer": "amorphous SiO₂", "inner_atoms": 20, "of_which_a_hole_counts_in_the_mean": 3, "shift_eV": "the zero", "Si 2p binding energy from the valence edge of monoclinic HfO₂, eV": {"HSE06": 100.25, "r²SCAN": 100.96, "PBEsol": 101.05}, "standard_deviation_of_their_initial_state_shifts_in_PBEsol_eV": 0.18, "slope_of_the_layer's_initial_state_shifts_along_z_in_PBEsol_eV_per_nm": 0.07, "part of the line that is screening by the other layers, in the continuum model, eV": -0.1}, {"line": "O 1s", "layer": "amorphous SiO₂", "inner_atoms": 38, "of_which_a_hole_counts_in_the_mean": 3, "shift_eV": {"HSE06": 1.82, "r²SCAN": 1.88, "PBEsol": 1.8}, "O 1s binding energy from the valence edge of monoclinic HfO₂, eV": {"HSE06": 529.23, "r²SCAN": 530.0, "PBEsol": 530.33}, "standard_deviation_of_their_initial_state_shifts_in_PBEsol_eV": 0.17, "slope_of_the_layer's_initial_state_shifts_along_z_in_PBEsol_eV_per_nm": 0.07, "part of the line that is screening by the other layers, in the continuum model, eV": -0.1}], "the_same_atoms_in_the_clean_stack": [{"atom": "Si152", "place": "0.6 Å into the amorphous SiO₂ from interface 1", "bonds_angstrom": {"O145": 1.622, "O237": 1.624, "O227": 1.627, "O233": 1.656}, "iao_charge": 1.76, "Si 2p shift, eV": {"HSE06": -0.45, "r²SCAN": -0.5, "PBEsol": -0.5}, "parts_of_PBEsol's_shift_eV": {"initial_state": 0.04, "final_state": -0.54}}, {"atom": "Hf41", "place": "1.4 Å into the monoclinic HfO₂ from interface 1", "bonds_angstrom": {"O265": 2.0, "O130": 2.077, "O94": 2.128, "O105": 2.133, "O116": 2.181, "O145": 2.234, "O227": 2.355}, "iao_charge": 1.59, "Hf 4f shift, eV": {"HSE06": 0.3, "r²SCAN": 0.28, "PBEsol": 0.26}, "parts_of_PBEsol's_shift_eV": {"initial_state": 0.16, "final_state": 0.1}}, {"atom": "O233", "place": "0.1 Å into the monoclinic HfO₂ from interface 1", "bonds_angstrom": {"Si152": 1.656, "Hf48": 2.16, "Hf42": 2.196}, "bond_angles_degrees": [96, 103, 148], "iao_charge": -0.86, "O 1s shift, eV": {"HSE06": 1.15, "r²SCAN": 1.15, "PBEsol": 1.08}, "parts_of_PBEsol's_shift_eV": {"initial_state": 0.47, "final_state": 0.61}}], "with_the_defect": [{"charge": "+3", "net_spin_moment_mu_B": 0, "place": "0.6 Å into the amorphous SiO₂ from interface 1", "new_bonds_angstrom": {"Hf41–O138": 2.1, "Hf46–N268": 2.44, "Hf48–O244": 2.26, "O133–Si171": 2.06, "Si152–O265": 1.61, "Si152–N268": 1.85, "O233–N268": 1.19}, "broken_bonds_angstrom": {"Hf36–O117": 2.95, "Hf42–O233": 2.98, "Hf45–O138": 4.13, "Hf47–O265": 4.88, "Hf48–O233": 4.16, "Hf49–O244": 3.58, "Si152–O233": 2.66}, "atoms_with_a_hole": [{"atom": "N268", "which": "added", "place": "0.6 Å into the amorphous SiO₂ from interface 1", "bonds_angstrom": {"O233": 1.194, "Si152": 1.854, "Hf46": 2.445}, "bond_angles_degrees": [109, 120, 129], "iao_charge": -0.16}, {"atom": "Si152", "which": "bonded to the added N", "place": "1.3 Å into the amorphous SiO₂ from interface 1", "bonds_angstrom": {"O237": 1.599, "O265": 1.607, "O145": 1.642, "N268": 1.854}, "iao_charge": 1.72, "Si 2p shift, eV": {"HSE06": 0.78, "r²SCAN": 0.63, "PBEsol": 0.51}, "parts_of_PBEsol's_shift_eV": {"initial_state": 1.29, "final_state": -0.78}, "change_eV": {"HSE06": 1.23, "r²SCAN": 1.13, "PBEsol": 1.01}, "parts_of_PBEsol's_change_eV": {"initial_state": 1.25, "final_state": -0.24}}, {"atom": "Hf41", "which": "4.0 Å from the defect's centre", "place": "1.5 Å into the monoclinic HfO₂ from interface 1", "bonds_angstrom": {"O105": 2.004, "O130": 2.054, "O94": 2.083, "O138": 2.103, "O116": 2.145, "O145": 2.316, "O265": 2.799}, "iao_charge": 1.58, "Hf 4f shift, eV": {"HSE06": 1.23, "r²SCAN": 1.17, "PBEsol": 1.07}, "parts_of_PBEsol's_shift_eV": {"initial_state": 1.04, "final_state": 0.03}, "change_eV": {"HSE06": 0.94, "r²SCAN": 0.89, "PBEsol": 0.81}, "parts_of_PBEsol's_change_eV": {"initial_state": 0.88, "final_state": -0.07}}, {"atom": "O233", "which": "bonded to the added N", "place": "0.9 Å into the amorphous SiO₂ from interface 1", "bonds_angstrom": {"N268": 1.194}, "iao_charge": -0.12}], "near_atoms_angstrom": {"N268": [0.0, 0.0, 0.0], "O233": [-0.71, -0.92, 0.28], "Si152": [-0.38, 1.7, 0.65], "Hf46": [1.51, -0.66, -1.8], "O145": [-1.3, 2.1, -0.65], "O211": [1.89, -0.9, 1.6], "O265": [1.0, 2.44, 0.3], "O122": [-0.31, -1.03, -2.56], "O237": [-0.86, 1.93, 2.15], "O249": [1.76, -2.31, -0.89], "O149": [3.05, 0.12, -0.58], "O244": [-3.04, -0.28, -0.81], "O232": [-2.72, 0.42, 1.7], "Si161": [3.29, -0.73, 0.79], "Hf42": [-2.2, -1.57, -2.23], "O197": [0.07, -2.78, 2.15], "Si163": [-2.1, 2.63], "Hf41": [-0.03, 3.32, -2.15]}, "PBEsol's initial-state changes of the near atoms' lines, with no hole, eV": {"O233 1s": 3.21, "Si152 2p": 1.25, "Hf46 4f": 0.99, "O145 1s": 1.86, "O211 1s": 1.03, "O265 1s": 1.82, "O122 1s": 1.16, "O237 1s": 1.05, "O249 1s": 1.21, "O149 1s": 1.17, "O244 1s": 1.5, "O232 1s": 1.06, "Si161 2p": 0.84, "Hf42 4f": 0.69, "O197 1s": 0.77, "Si163 2p": 0.82}}, {"charge": "+2", "net_spin_moment_mu_B": 1, "hirshfeld_spins_in_dft's_HSE06": {"O233": 0.23, "N268": 0.64}, "Fermi levels at which our DFT code's HSE06 has it lowest of the charges that stayed at the defect, in eV over the valence edge of monoclinic HfO₂ where that layer comes nearest, in a gap of 5.68 eV": [1.45, 2.04], "place": "0.3 Å into the amorphous SiO₂ from interface 1", "new_bonds_angstrom": {"Hf41–O138": 2.17, "Hf41–O233": 2.25, "Hf46–O233": 2.12, "Hf48–O244": 2.27, "Si152–O265": 1.61, "Si152–N268": 1.8, "O233–N268": 1.36}, "broken_bonds_angstrom": {"Hf42–O233": 3.72, "Hf45–O138": 3.92, "Hf47–O265": 4.61, "Hf48–O233": 3.45, "Hf49–O244": 3.65, "Si152–O233": 2.41}, "atoms_with_a_hole": [{"atom": "N268", "which": "added", "place": "0.3 Å into the amorphous SiO₂ from interface 1", "bonds_angstrom": {"O233": 1.36, "Si152": 1.804}, "bond_angles_degrees": [98], "iao_charge": -0.34}, {"atom": "Si152", "which": "bonded to the added N", "place": "1.3 Å into the amorphous SiO₂ from interface 1", "bonds_angstrom": {"O237": 1.605, "O265": 1.611, "O145": 1.627, "N268": 1.804}, "iao_charge": 1.73, "Si 2p shift, eV": {"HSE06": 0.25}, "change_eV": {"HSE06": 0.7}}, {"atom": "Hf41", "which": "3.3 Å from the defect's centre", "place": "1.4 Å into the monoclinic HfO₂ from interface 1", "bonds_angstrom": {"O130": 2.049, "O105": 2.094, "O94": 2.136, "O116": 2.166, "O138": 2.169, "O233": 2.246, "O145": 2.427, "O265": 2.597}, "iao_charge": 1.59, "Hf 4f shift, eV": {"HSE06": 1.09, "r²SCAN": 1.04, "PBEsol": 0.95}, "parts_of_PBEsol's_shift_eV": {"initial_state": 0.96, "final_state": -0.01}, "change_eV": {"HSE06": 0.8, "r²SCAN": 0.76, "PBEsol": 0.69}, "parts_of_PBEsol's_change_eV": {"initial_state": 0.81, "final_state": -0.12}}, {"atom": "O233", "which": "bonded to the added N", "place": "0.9 Å into the monoclinic HfO₂ from interface 1", "bonds_angstrom": {"N268": 1.36, "Hf46": 2.119, "Hf41": 2.246}, "bond_angles_degrees": [79, 130, 145], "iao_charge": -0.4}], "near_atoms_angstrom": {"N268": [0.0, 0.0, 0.0], "O233": [0.19, 0.64, -1.19], "Si152": [-0.58, 0.97], "Hf46": [1.39, -1.08, -1.47], "O265": [0.76, 2.26, 0.68], "O145": [-1.66, 2.0, -0.08], "O122": [-0.39, -1.7, -2.21], "O211": [1.8, -1.29, 1.91], "O149": [2.99, -0.34, -0.28], "O237": [-0.92, 1.39, 2.54], "O244": [-3.05, -0.73, -0.43], "O249": [1.63, -2.78, -0.53], "Hf41": [-0.07, 2.81, -1.72], "O232": [-2.78, -0.14, 2.09], "Si161": [3.2, -1.16, 1.1], "Hf42": [-2.29, -2.04, -1.9], "Hf48": [-3.19, 1.3, -1.42]}, "PBEsol's initial-state changes of the near atoms' lines, with no hole, eV": {"O233 1s": 2.28, "Si152 2p": 0.74, "Hf46 4f": 0.52, "O265 1s": 1.36, "O145 1s": 0.97, "O122 1s": 0.7, "O211 1s": 0.56, "O149 1s": 0.89, "O237 1s": 0.67, "O244 1s": 1.31, "O249 1s": 0.65, "Hf41 4f": 0.81, "O232 1s": 0.83, "Si161 2p": 0.55, "Hf42 4f": 0.34, "Hf48 4f": 0.72}}, {"charge": "−1", "net_spin_moment_mu_B": 0, "Fermi levels at which our DFT code's HSE06 has it lowest of the charges that stayed at the defect, in eV over the valence edge of monoclinic HfO₂ where that layer comes nearest, in a gap of 5.68 eV": [2.61, 5.68], "place": "0.3 Å into the monoclinic HfO₂ from interface 1", "new_bonds_angstrom": {"Hf41–N268": 2.1, "Hf46–N268": 2.1, "Si152–N268": 1.67}, "atoms_with_a_hole": [{"atom": "N268", "which": "added", "place": "0.3 Å into the monoclinic HfO₂ from interface 1", "bonds_angstrom": {"Si152": 1.67, "Hf41": 2.098, "Hf46": 2.1}, "bond_angles_degrees": [97, 123, 128], "iao_charge": -1.03, "N 1s binding energy from the valence edge of monoclinic HfO₂, eV": {"HSE06": 392.59, "r²SCAN": 393.25, "PBEsol": 393.8}}, {"atom": "Si152", "which": "bonded to the added N", "place": "0.6 Å into the amorphous SiO₂ from interface 1", "bonds_angstrom": {"O145": 1.638, "O237": 1.644, "N268": 1.67, "O233": 1.689}, "iao_charge": 1.65, "Si 2p shift, eV": {"HSE06": -1.7, "r²SCAN": -1.73, "PBEsol": -1.64}, "parts_of_PBEsol's_shift_eV": {"initial_state": -0.9, "final_state": -0.74}, "change_eV": {"HSE06": -1.25, "r²SCAN": -1.23, "PBEsol": -1.14}, "parts_of_PBEsol's_change_eV": {"initial_state": -0.94, "final_state": -0.2}}, {"atom": "Hf41", "which": "bonded to the added N", "place": "1.3 Å into the monoclinic HfO₂ from interface 1", "bonds_angstrom": {"O265": 2.017, "N268": 2.098, "O130": 2.098, "O94": 2.156, "O116": 2.202, "O145": 2.317, "O105": 2.388}, "iao_charge": 1.52, "Hf 4f shift, eV": {"HSE06": -0.61, "r²SCAN": -0.58, "PBEsol": -0.53}, "parts_of_PBEsol's_shift_eV": {"initial_state": -0.58, "final_state": 0.05}, "change_eV": {"HSE06": -0.91, "r²SCAN": -0.87, "PBEsol": -0.79}, "parts_of_PBEsol's_change_eV": {"initial_state": -0.73, "final_state": -0.06}}, {"atom": "O233", "which": "2.7 Å from the defect's centre", "place": "0.1 Å into the monoclinic HfO₂ from interface 1", "bonds_angstrom": {"Si152": 1.689, "Hf48": 2.144, "Hf42": 2.192}, "bond_angles_degrees": [95, 104, 145], "iao_charge": -0.85, "O 1s shift, eV": {"HSE06": 0.48, "r²SCAN": 0.5, "PBEsol": 0.49}, "parts_of_PBEsol's_shift_eV": {"initial_state": -0.01, "final_state": 0.5}, "change_eV": {"HSE06": -0.67, "r²SCAN": -0.64, "PBEsol": -0.6}, "parts_of_PBEsol's_change_eV": {"initial_state": -0.49, "final_state": -0.11}}], "near_atoms_angstrom": {"N268": [0.0, 0.0, 0.0], "Si152": [-1.39, 0.0, 0.93], "Hf41": [-0.37, 1.78, -1.04], "Hf46": [0.97, -1.65, -0.87], "O145": [-2.13, 1.36, 0.41], "O233": [-2.48, -1.05, 0.18], "O149": [2.57, -1.07, 0.42], "O122": [-0.78, -2.35, -1.59], "O237": [-1.46, -0.05, 2.57], "O94": [0.02, 0.79, -2.92], "O130": [1.63, 2.19, -1.5], "O118": [2.29, -0.7, -2.18], "O265": [-0.31, 3.24, 0.35], "O211": [1.04, -2.26, 2.35], "O116": [-2.26, 1.58, -2.16], "O249": [1.26, -3.38, 0.0], "Hf48": [-3.49, 0.5, -0.9]}, "PBEsol's initial-state changes of the near atoms' lines, with no hole, eV": {"Si152 2p": -0.94, "Hf41 4f": -0.73, "Hf46 4f": -0.61, "O145 1s": -0.69, "O233 1s": -0.49, "O149 1s": -0.33, "O122 1s": -0.37, "O237 1s": -0.61, "O94 1s": -0.34, "O130 1s": -0.32, "O118 1s": -0.25, "O265 1s": -0.36, "O211 1s": -0.32, "O116 1s": -0.3, "O249 1s": -0.42, "Hf48 4f": -0.38}}], "agreement_of_the_functionals_on_the_changes": {"margin": 0.1, "all methods": {"on_each_atom's_sign": {"agree": 6, "disagree": 0}, "on_each_pair's_order": {"agree": 15, "disagree": 0}}, "r²SCAN against HSE06": {"on_each_atom's_sign": {"agree": 6, "disagree": 0}, "on_each_pair's_order": {"agree": 15, "disagree": 0}, "mean_difference": -0.0167, "mean_absolute_difference_as_percent_of_the_mean_size": 4.8, "mean_absolute_difference_in_changes_between_atoms_as_percent_of_their_mean_size": 5.1}, "PBEsol against HSE06": {"on_each_atom's_sign": {"agree": 6, "disagree": 0}, "on_each_pair's_order": {"agree": 15, "disagree": 0}, "mean_difference": -0.0267, "mean_absolute_difference_as_percent_of_the_mean_size": 13.1, "mean_absolute_difference_in_changes_between_atoms_as_percent_of_their_mean_size": 13.4}}, "median minutes for one hole on 32 CPUs, with each functional starting from the last one's orbitals": {"PBEsol": 8.5, "r²SCAN": 9.4, "HSE06": 43.8}, "run_times": ["single points of the ground state in VASP, in PBEsol, then r²SCAN, then HSE06, 4 runs (267 atoms): 5,537 to 6,021 s each on 32 vCPUs (AMD EPYC).", "single points with a core hole in VASP, in PBEsol, then r²SCAN, then HSE06, 23 runs (267 atoms): 2,412 to 11,961 s each on 32 vCPUs (AMD EPYC, Intel Xeon).", "single points with a core hole in VASP, in PBEsol, then r²SCAN, 4 runs (267 atoms): 3,341 to 7,334 s each on 32 vCPUs (AMD EPYC, Intel Xeon).", "single points with a core hole and no empty bands in VASP, from PBEsol's ground state, in PBEsol, then r²SCAN (267 atoms): 1,617 s on 32 vCPUs (AMD EPYC)."]}